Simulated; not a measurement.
{"fragment": "Ti(CH2)Cl3", "formula": "TiCH2Cl3", "face": "C54-TiSi₂(111)", "about": "Part of a network of reactions for the thermal atomic layer deposition of TiSi2 on itself. The slab was cut from the crystal at rev-vdW-DF2's lattice (a = 4.805, b = 8.267, c = 8.541 Å), and is 6.9 Å thick, with its lowest 42% of atoms held and Si outermost. In rev-vdW-DF2 it had the lowest surface energy of 26 endings of 9 low-index faces that aren't polar, each in its smallest cell, at chemical potentials midway between those of the film's equilibria with its two neighbouring solids. In rev-vdW-DF2's tests of this slab with Cl, CO and an adatom, a finer k-mesh than the energies' moved an energy of adsorption by up to 0.01 eV (1.1%), a wider cell (where the site was the same) by 0.006 eV (0.5%), and more held layers by 0.04 eV (3.5%), where the percentages are of those energies' mean size. The film is taken to be this form of the crystal, though it may grow in another, or be amorphous.", "method": "Plane-wave PAW DFT. rev-vdW-DF2 made the structures and vibrations, from starts that learned potentials proposed, and r²SCAN+rVV10, optB88-vdW and RPBE are single points on those structures. optB88-vdW is close kin to rev-vdW-DF2, so their agreement shows little, and RPBE has no dispersion, so it binds large fragments too weakly. A star marks what is adsorbed. Each fragment is alone in its cell on a clean face, where a film that grows is crowded and rough. Energies are electronic, with no zero-point energy unless they say so. The slab is Ti24Si48, with its lowest 30 atoms held, in a cell of 1.36 nm² by 22.5 Å, with a dipole correction. Its k-mesh is 2×2 shifted for structures and 3×3 for energies, which are extrapolated from a Gaussian smearing of 0.2 eV. Each energy had a search for lower electronic states. rev-vdW-DF2's also tested for a magnet, and the other methods have spin only where it found one. Free molecules and solids were relaxed in rev-vdW-DF2 too, in cells and meshes of their own, and each method has one cutoff for them and the slab. Atoms count as bonded within 1.22 times the sum of their covalent radii plus 0.1 Å, and hollows of different stacking aren't told apart. Wavenumbers are with the slab held still, so by the reduced mass the stretch of a bond to one of its atoms is too low, by up to about half where that atom is much the lighter.", "search": "The learned potential PET-MAD relaxed 112 starts, which were made by docking it at random sites. It then tried 96 changes to the lowest. Another learned potential relaxed 144 more starts. DFT relaxed 5 of the proposed structures.", "known_errors": ["Against 9 binding energies of H, O and small molecules on Ru, Rh and Ir, derived from measurements, the mean absolute error was 0.33 eV (29% of the mean size) in rev-vdW-DF2, 0.49 (43%) in r²SCAN+rVV10, 0.33 (29%) in optB88-vdW and 0.29 (25%) in RPBE. In rev-vdW-DF2, all of them were too strong. RPBE's error is mostly that of NH₃ and two alkanes, which it binds too weakly or not at all. In rev-vdW-DF2, 7 differences between them of over 0.2 eV (0.61 on average) were 25% off, and 100% had the right sign. So rev-vdW-DF2 missed our pass mark (0.2 eV and 25%, with differences under 50% off and 85% right in sign). Trends between faces are barely tested. No measured case had a halogen, a precursor or a large ligand, or was on Mo or a compound.", "In all 26 whole reactions that were checked against tabulated enthalpies (of metal halides, carbonyls and RuO₄), all four methods put the way from the gaseous precursor to the film too far uphill, by a mean 1.6 to 1.9 eV a molecule (47% to 57% of the mean size). Their spread doesn't show this error, and how it's shared among the steps is unknown.", "A random 75 early fragments were searched again, about three times as hard and from another seed. In rev-vdW-DF2 that found a state over 0.1 eV lower (3% of a mean formation energy) in 6 of them, by at most 0.8 eV. The larger ones among them had had about 50 to 65 starts on PET-MAD, where later ones have 112."], "first_starts_that_became_something_else_on_PET-MAD": {"Ti(CH2)Cl2* + Cl*": 3}, "formation_energy_eV": {"reaction": "Ti(solid) + CH4(g) + 3 HCl(g) → Ti(CH2)Cl3* + 2.5 H2(g)", "rev-vdW-DF2": -3.65, "r²SCAN+rVV10": -3.85, "optB88-vdW": -3.91, "RPBE": -2.26, "range": "1.65 eV, 48% of their mean size (0.26 eV without RPBE)", "signs": "agree"}, "in_rev-vdW-DF2": {"bonded": "Ti to 2 Si and 1 Ti; C to 1 Si and 1 Ti", "bonds_to_the_slab_Å": {"Ti1–Si(s)": [2.88, 3.02], "Ti1–Ti(s)": [3.0], "C2–Si(s)": [1.87], "C2–Ti(s)": [2.31]}, "own_bonds_Å": {"Ti1–C2": 2.29, "C2–H3": 1.11, "C2–H4": 1.1, "Ti1–Cl5": 2.27, "Ti1–Cl6": 2.25, "Ti1–Cl7": 2.23}, "bader_charge_e": -1.07, "bader_charges_e": {"Ti1": 1.73, "C2": -1.23, "H3": 0.04, "H4": 0.05, "Cl5": -0.58, "Cl6": -0.56, "Cl7": -0.53}, "work_function_eV": {"clean": 4.68, "with_it": 5.23}, "d_band_centre_of_the_bonded_atoms_when_clean_eV": 1.13, "largest_move_of_a_slab_atom_Å": 0.25, "wavenumbers_cm-1": "43 45 52 68 93 99 123 130 181 276 339 355 388 410 539 600 856 871 1294 2847 3014", "poses_and_their_eV_above_it_on_the_structures_mesh": [["Ti to 2 Si and 1 Ti; C to 1 Si and 1 Ti", 0.0], ["Ti to 2 Si and 1 Ti; C to 1 Si and 1 Ti; Cl to 1 Ti", 0.03], ["Ti to 1 Si and 2 Ti; C to 1 Si and 1 Ti; Cl to 1 Ti; Cl to 1 Si", 0.07], ["Ti to 3 Si and 1 Ti; C to 1 Si and 1 Ti; Cl to 1 Si", 0.12], ["Ti to 2 Si and 1 Ti; C to 1 Si; Cl to 1 Ti (×2)", 0.13]], "structure_Å": "Ti1 0.00 0.00 1.91; C2 -2.08 -0.59 1.16; H3 -1.82 -1.22 2.05; H4 -2.86 0.12 1.48; Cl5 2.10 0.84 2.09; Cl6 0.42 -2.07 2.70; Cl7 -1.05 1.35 3.34; Ti(s) -1.13 -0.02 -0.86; Si(s) 0.77 -1.57 -0.55; Si(s) 0.07 2.18 0.04; Si(s) -2.78 -1.91 0.04"}, "run_times": ["a search for a fragment's poses with the learned potential PET-MAD (79 atoms): 624 s on 16 vCPUs (AMD EPYC).", "relaxations with a learned potential, and not DFT (79 atoms): 19 s on one shared H100.", "rev-vdW-DF2 relaxation of a slab, 6 runs (72 to 79 atoms): 25 to 168 s each on 16 vCPUs (AMD EPYC).", "rev-vdW-DF2 single point on a slab, with a search for lower electronic states, 4 runs (72 to 79 atoms): 15 to 270 s each on 16 vCPUs (AMD EPYC).", "r²SCAN+rVV10 single point on a slab, with a search for lower electronic states, 2 runs (72 to 79 atoms): 68 to 159 s each on 16 vCPUs (AMD EPYC).", "optB88-vdW single point on a slab, with a search for lower electronic states, 2 runs (72 to 79 atoms): 23 to 54 s each on 16 vCPUs (AMD EPYC).", "RPBE single point on a slab, with a search for lower electronic states, 2 runs (72 to 79 atoms): 31 to 56 s each on 16 vCPUs (AMD EPYC).", "rev-vdW-DF2 force constants of an adsorbate by finite differences in the DFT code, 2 runs (79 atoms): 277 to 672 s each on 16 vCPUs (AMD EPYC)."]}